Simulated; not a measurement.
{"formula": "NaZn4As3", "space_group": "R-3m", "property": "dielectric response", "method": {"name": "r²SCAN perturbation theory, at 0 K", "program": "dft", "known_error": "In our tests against measurements, in r²SCAN, electronic permittivities of main-group and closed-shell compounds were typically 4% too high (65 crystals), and static ones from 20 to 40 were 16% off (20, mostly measured at room temperature)."}, "notes": ["In our tests on crystals that have gaps under 1.5 eV and no Pb or Bi, the electronic permittivity was up to 40% off.", "The indices and the reflectance, at normal incidence, hold well below the gap and above the vibrations, and the polarisability is by Clausius and Mossotti's relation. A single permittivity is a mean over directions, and the single index and the reflectance follow from the mean electronic permittivity. The principal indices are listed lowest first, and the birefringence is their spread.", "Tensors have x along a and y in the plane of a and b, and a Born tensor is that of the atom at its site's listed position, with a row for each direction of the field. An element's sites are numbered in the structure's order.", "The listed frequencies are harmonic, at Γ and transverse, with each degenerate set given once. Stability away from Γ wasn't calculated."], "caution": "Some of these results are doubtful; see the notes after them.", "structure": {"cell": {"a": 4.134, "c": 32.785}, "sites": [["Na", "3a", 0, 0, 0], ["Zn", "6c", 0, 0, 0.1992], ["Zn", "6c", 0, 0, 0.4084], ["As", "3b", 0, 0, 0.5], ["As", "6c", 0, 0, 0.2737]], "relaxed_in": "r²SCAN", "starting_structure": "a measured one from the Crystallography Open Database"}, "values": {"static_permittivity": 34.0, "electronic_permittivity": 12.0, "ionic_permittivity": 22.0, "refractive_index": 3.46, "principal_refractive_indices": [3.016, 3.668, 3.668], "birefringence": 0.653, "reflectance_below_the_gap": 0.305, "electronic_polarisability_Å3_per_formula_unit": 30.3, "static_permittivity_tensor": [[35.8, 0, 0], [0, 35.8, 0], [0, 0, 30.5]], "electronic_permittivity_tensor": [[13.5, 0, 0], [0, 13.5, 0], [0, 0, 9.09]], "born_charges_e": [{"site": "Na", "mean": 1.58, "tensor": [[1.13, 0, 0], [0, 1.13, 0], [0, 0, 2.46]]}, {"site": "Zn1", "mean": 2.28, "tensor": [[2.74, 0, 0], [0, 2.74, 0], [0, 0, 1.37]]}, {"site": "Zn2", "mean": 1.68, "tensor": [[2.02, 0, 0], [0, 2.02, 0], [0, 0, 1.01]]}, {"site": "As1", "mean": -4.17, "tensor": [[-5.14, 0, 0], [0, -5.14, 0], [0, 0, -2.23]]}, {"site": "As2", "mean": -2.67, "tensor": [[-2.75, 0, 0], [0, -2.75, 0], [0, 0, -2.49]]}], "infrared_active_frequencies_cm-1": [37, 46, 112, 127, 137, 182, 213, 235], "permittivity_that_each_adds": [3.39, 5.45, 10.3, 0.13, 0.89, 0.44, 0.36, 1.1], "other_optical_frequencies_cm-1": [50, 71, 110, 114, 236, 240], "highest_polar_longitudinal_frequency_cm-1": 255}, "ground_state": {"method": "r²SCAN", "program": "dft", "energy_above_hull_meV_per_atom": 0, "magnetic_order": "none"}, "notes_on_the_results": {"notes": ["The least direct gap is only 0.46 eV in r²SCAN, whose gaps are usually too narrow, so the electronic permittivity and the figures that grow with it may be too large. In our tests r²SCAN's ε∞ was 7% above measurement in GaAs, but 29% in Cu₂O, whose band edge has d states.", "Of the 22.0 that the ions add to the mean permittivity, 10.3 comes from the vibration at 112 cm⁻¹ (kinetic energy 72% As and 25% Zn), 5.45 from that at 46 cm⁻¹ (81% Zn and 16% As) and 3.39 from that at 37 cm⁻¹ (64% Zn and 31% As). The polar vibrations' mean frequency, weighted by what each adds and taken over inverse squares, is 61 cm⁻¹.", "The lowest optical vibration's kinetic energy is 64% Zn and 31% As, and the highest one's 58% Zn and 42% As.", "The structure's symmetry forbids piezoelectricity.", "The remaining notes are on the crystal's structure and ground state.", "In r²SCAN, a gap as narrow as this crystal's is often half the real one, or less."]}, "run_times": {"this_property": ["r²SCAN DFPT Γ-point phonons, permittivity and Born charges with their ground state (8 atoms, 338 k-points, further k-points of its own for the field's response): 2.2 min on 16 vCPUs (AMD EPYC).", "r²SCAN DFPT Γ-point phonons with their ground state (8 atoms, 1,024 k-points): 87 s on 16 vCPUs (AMD EPYC).", "Together these used 58 vCPU-minutes."]}}